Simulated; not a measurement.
{"formula": "Pb4Fe3O8Br", "space_group": "P4/mmm", "property": "infrared spectrum", "method": {"name": "r²SCAN+U (U = 2.5 eV on Fe), from the harmonic vibrations at Γ and the Born charges, with those charges from Berry phases, and with the electronic permittivity in HSE06", "program": "dft", "known_error": "In our tests of r²SCAN on 200 measured infrared and Raman lines of 41 crystals, half of the frequencies were within 1.6% and nine in ten within 7%, soft ones worst, but no intensity was compared with a measurement; none of those tests was on a magnet."}, "notes": ["In our tests HSE06's electronic permittivity was 5% below the measured one in MnO, and 7 to 25% below PBEsol+U's in four oxides.", "By symmetry, the optical modes are 5A1g + B1g + 6Eg, seen in Raman spectra alone; 7A2u + 9Eu, seen in infrared spectra alone; and 2B2u, seen in neither.", "Only a few kinds of bond are examined in naming a mode's motion, so it may also stretch others.", "The lines are at their harmonic, transverse frequencies, and a negative one is imaginary. Stability away from Γ wasn't calculated. Intensities are areas, averaged over directions and for a mole of the formula as it's written. A relative one has the largest as 100, and is null where symmetry forbids the line. Brackets give the direction of the field that is absorbed. Only the main shares of the kinetic energy are given.", "The values leave out spin–orbit coupling.", "The remaining notes are on the crystal's structure and ground state.", "In our tests on oxides, the gap in r²SCAN with a U missed measured ones by 0.5 eV on average, and was about as often too wide as too narrow.", "With spin–orbit coupling a gap in r²SCAN+U is usually too narrow, so it needn't be nearer the real one than the gap without.", "r²SCAN+U can choose the wrong magnetic order, or give one to a crystal that really has none."], "caution": "The crystal's structure or ground state is in some doubt; see the notes after the results.", "structure": {"cell": {"a": 3.933, "c": 15.661}, "sites": [["Pb", "2g", 0, 0, 0.1131], ["Pb", "2g", 0, 0, 0.3704], ["Fe", "1c", 0.5, 0.5, 0], ["Fe", "2h", 0.5, 0.5, 0.2499], ["O", "2f", 0, 0.5, 0], ["O", "2h", 0.5, 0.5, 0.1311], ["O", "4i", 0, 0.5, 0.2811], ["Br", "1d", 0.5, 0.5, 0.5]], "relaxed_in": "r²SCAN+U (U = 2.5 eV on Fe)", "starting_structure": "a calculated one from the Materials Cloud three-dimensional crystals database, as copied in the data set Massive Atomic Diversity"}, "values": {"infrared_active_lines": 16, "strongest_line_cm-1": null, "as_calculated_for_the_unstable_structure": {"strongest_line_cm-1": 281, "its_intensity_km_per_mol": 4971, "total_intensity_km_per_mol": 15649, "highest_polar_longitudinal_frequency_cm-1": 695, "lines": [{"frequency_cm-1": -81, "symmetry": "Eu (⊥ c)", "relative_intensity": 56, "raman_active": false, "kinetic_energy": "O 50%, Pb 43%"}, {"frequency_cm-1": -29, "symmetry": "Eg", "relative_intensity": null, "raman_active": true, "kinetic_energy": "Pb 96%"}, {"frequency_cm-1": 41, "symmetry": "Eg", "relative_intensity": null, "raman_active": true, "kinetic_energy": "Pb 82%"}, {"frequency_cm-1": 51, "symmetry": "A2u (∥ c)", "relative_intensity": 6, "raman_active": false, "kinetic_energy": "Br 55%, Pb 42%"}, {"frequency_cm-1": 58, "symmetry": "Eu (⊥ c)", "relative_intensity": 4, "raman_active": false, "kinetic_energy": "Pb 50%, O 23%, Br 15%"}, {"frequency_cm-1": 73, "symmetry": "A1g", "relative_intensity": null, "raman_active": true, "kinetic_energy": "Pb 82%"}, {"frequency_cm-1": 80, "symmetry": "Eu (⊥ c)", "relative_intensity": 6, "raman_active": false, "kinetic_energy": "Br 77%, Pb 22%"}, {"frequency_cm-1": 101, "symmetry": "A2u (∥ c)", "relative_intensity": 2, "raman_active": false, "kinetic_energy": "Pb 62%, Br 34%"}, {"frequency_cm-1": 116, "symmetry": "A1g", "relative_intensity": null, "raman_active": true, "kinetic_energy": "Pb 99%"}, {"frequency_cm-1": 135, "symmetry": "Eg", "relative_intensity": null, "raman_active": true, "kinetic_energy": "Fe 51%, O 31%, Pb 18%"}, {"frequency_cm-1": 146, "symmetry": "Eu (⊥ c)", "relative_intensity": 0, "raman_active": false, "kinetic_energy": "Fe 60%, O 28%"}, {"frequency_cm-1": 147, "symmetry": "A2u (∥ c)", "relative_intensity": 2, "raman_active": false, "kinetic_energy": "Fe 61%, Pb 19%, O 18%"}, {"frequency_cm-1": 208, "symmetry": "Eg", "relative_intensity": null, "raman_active": true, "kinetic_energy": "O 86%"}, {"frequency_cm-1": 218, "symmetry": "Eu (⊥ c)", "relative_intensity": 0, "raman_active": false, "kinetic_energy": "O 93%"}, {"frequency_cm-1": 222, "symmetry": "B2u", "relative_intensity": null, "raman_active": false, "kinetic_energy": "O 100%"}, {"frequency_cm-1": 223, "symmetry": "A1g", "relative_intensity": null, "raman_active": true, "kinetic_energy": "Fe 68%, O 17%, Pb 15%"}, {"frequency_cm-1": 236, "symmetry": "A2u (∥ c)", "relative_intensity": 5, "raman_active": false, "kinetic_energy": "Fe 71%, O 22%"}, {"frequency_cm-1": 243, "symmetry": "Eu (⊥ c)", "relative_intensity": 33, "raman_active": false, "kinetic_energy": "Fe 64%, O 32%"}, {"frequency_cm-1": 270, "symmetry": "B2u", "relative_intensity": null, "raman_active": false, "kinetic_energy": "O 100%"}, {"frequency_cm-1": 270, "symmetry": "B1g", "relative_intensity": null, "raman_active": true, "kinetic_energy": "O 100%"}, {"frequency_cm-1": 281, "symmetry": "Eu (⊥ c)", "relative_intensity": 100, "raman_active": false, "kinetic_energy": "O 74%, Fe 25%", "motion": "stretches Fe–O"}, {"frequency_cm-1": 282, "symmetry": "Eg", "relative_intensity": null, "raman_active": true, "kinetic_energy": "O 75%, Fe 25%", "motion": "stretches Fe–O"}, {"frequency_cm-1": 336, "symmetry": "A2u (∥ c)", "relative_intensity": 43, "raman_active": false, "kinetic_energy": "O 76%, Fe 22%"}, {"frequency_cm-1": 443, "symmetry": "A2u (∥ c)", "relative_intensity": 0, "raman_active": false, "kinetic_energy": "O 79%, Fe 19%"}, {"frequency_cm-1": 444, "symmetry": "A1g", "relative_intensity": null, "raman_active": true, "kinetic_energy": "O 86%"}, {"frequency_cm-1": 474, "symmetry": "Eu (⊥ c)", "relative_intensity": 11, "raman_active": false, "kinetic_energy": "O 97%", "motion": "stretches Fe–O"}, {"frequency_cm-1": 474, "symmetry": "Eg", "relative_intensity": null, "raman_active": true, "kinetic_energy": "O 97%", "motion": "stretches Fe–O"}, {"frequency_cm-1": 591, "symmetry": "Eu (⊥ c)", "relative_intensity": 21, "raman_active": false, "kinetic_energy": "O 92%", "motion": "stretches Fe–O"}, {"frequency_cm-1": 657, "symmetry": "A2u (∥ c)", "relative_intensity": 22, "raman_active": false, "kinetic_energy": "O 89%", "motion": "stretches Fe–O"}, {"frequency_cm-1": 691, "symmetry": "A1g", "relative_intensity": null, "raman_active": true, "kinetic_energy": "O 87%", "motion": "stretches Fe–O"}]}}, "ground_state": {"method": "r²SCAN+U", "program": "dft", "energy_above_hull_meV_per_atom": 22, "magnetic_order": "antiferromagnetic"}, "notes_on_the_results": {"notes": ["No line or strength counts as a value, since the structure is unstable.", "The Born charges, as means over directions and each element's atoms, are 3.59 for Pb, 3.65 for Fe, −2.90 for O and −2.09 for Br. A line's dipole needn't follow from the mean Born charges, since their principal values run from −3.58 to −2.28 for O.", "An imaginary frequency means that in r²SCAN+U the crystal would distort along that vibration. Moving the atoms along the vibration at 81i cm⁻¹ would lower the space group to Amm2 or Pmm2, or further, depending on how its components are combined.", "The remaining notes are on the crystal's structure and ground state.", "In rougher runs, whose k-points may differ, another magnetic order lies only 0.1 meV per Fe above the one that is given, and has a gap in r²SCAN+U that is about 0.3 eV narrower.", "The ground state's band edges weren't searched for again with spin–orbit coupling, so its gap with that may be too wide."]}, "run_times": {"this_property": ["r²SCAN+U finite-difference Γ-point phonons with their ground state (32 atoms, 49 k-points, spin-polarised): 10 min on 16 vCPUs (AMD EPYC).", "r²SCAN+U single point with Berry-phase polarisation, 22 runs (32 atoms, 6×6×6 k-mesh, spin-polarised): 44 s to 7.2 min each on 16 vCPUs, summing to 63 min.", "HSE06 single point (32 atoms, 25 k-points, spin-polarised): 3.0 min on 16 vCPUs (Intel Xeon).", "HSE06 DFPT permittivity and Born charges with their ground state (32 atoms, 25 k-points, further k-points of its own for the field's response, spin-polarised): 26 min on 32 vCPUs (Intel Xeon).", "Together these used 34 vCPU-hours."]}}